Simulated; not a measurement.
{"defect": "interstitial O", "place": "0.3 Å into the amorphous Al₂O₃ from interface 1, the upper (110) face of In₀.₅Ga₀.₅As under Al₂O₃", "stack": "Al₂O₃ on In₀.₅Ga₀.₅As(110)", "series": ["interstitial O in a stack of Al₂O₃ on In₀.₅Ga₀.₅As(110), by its depth at interface 1, the upper (110) face of In₀.₅Ga₀.₅As under Al₂O₃"], "model": "The clean cell has 262 atoms and is 11.8 × 12.5 Å in the plane. It repeats 18 Å of In₀.₅Ga₀.₅As and 12 Å of amorphous Al₂O₃, with no vacuum. The cell is a periodic stack of 18 Å of In₀.₅Ga₀.₅As(110), at its own r²SCAN lattice in the plane, and 12 Å of amorphous Al₂O₃, of about 3.2 g/cm³. The alloy is ordered, with In and Ga in alternate (110) planes, and Ga in the outer ones. The channel's two faces have 8 Ga–O, 4 As–Al, 2 Ga–H and 2 As–H bonds. The film has just enough oxygen to close every shell. The learned potentials NEP89 and PET-MAD melted the film and cooled it over about 110 ps, with restraints that kept the faces' chosen bonds, the layers and a small dipole, and kept it from crystallising. It was chosen from several such quenches for a clean gap and a weak field in the channel, in r²SCAN. r²SCAN made and undid 12 defects in it, to let it settle, and relaxed its atoms and its period. A real interface has many local structures, and this is only one model. Its faces' As was allowed to bond to the film's metal but not to O, which sets a large dipole. Six As and two Ga atoms there are threefold. In HSE06 the film's bands, and probably its defects' levels with them, lie 1.5 eV lower against the channel than on a cation-terminated (001) face, and the barrier for electrons is 1.2 eV in place of 2.8. Measured barriers are nearer the latter.", "method": "Plane-wave PAW DFT in our DFT code, with waves that fade out about a cutoff of 510 eV and end at 561, the one k-point (¼, ¼, ¼) and 0.01 eV of Gaussian smearing. The meta-GGA r²SCAN and the screened hybrid HSE06 each relaxed all the atoms, at a fixed lattice. The learned potential PET-MAD, which knows no charge, relaxed 76 starts near this site and proposed 21 forms. Rough neutral single points, and then the relaxed states' orbitals, suggested which charges could be stable with the Fermi level between about -1.6 and 1.5 eV on HSE06's scale below. No charge past ±4 was tried, nor past ±2 in a cell that differs from the clean one only by an O atom or an added H. r²SCAN relaxed the likeliest forms, and some that were built by rule, with the charge +1, 0, −1 or −2. In each charge that it held, it also relaxed any new form among the lowest two that another learned potential found from those forms and 32 or more distortions. That search had two rounds, whose starts and forms are counted together, repeats included. The second had more and other distortions, and handed up to twice as many forms to r²SCAN. HSE06 relaxed the lowest of them and further starts, with the charge +1, 0, −1 or −2. Each charge's lowest state was then solved again, in every functional, with a free spin and a search for lower electronic states. A charge counts only if it stays at the defect. Its periodic images are removed by this study's own solution of Komsa and Pasquarello's model, with a Gaussian charge and a fitted dipole between layers of calculated permittivity, lined up at the far atoms. As a check, HSE06 relaxed each state again in a cell of twice the area, without that search. A layer's band edges are calculated apart, in the same functional on a k-mesh, and lined up by the potential at its inner atoms. They are the bulk material's, and lack a thin layer's confinement, though a monolayer's are those of the lone sheet. A crystal's have r²SCAN's shift from spin–orbit coupling, which nothing else has, and a glass's lie in the tails of its bands. No energy has vibrations or temperature.", "known_errors": "Against 10 measured levels of dangling bonds at Si and SiC under SiO₂, HSE06 was 0.58 eV off on average (28% of the gap). That failed our check, as it did no better between like cases than predicting no change. On Si its +1/0 levels were on average 0.31 eV too low (28%), and its 0/−1 levels 0.13 eV too high (12%). On SiC those of a C adatom over a second-layer C, which may not be the measured centre, were 2.01 eV too high (62%). Against 46 measured levels of main-group defects in bulk crystals, placed in the middle of such stacks' channels, HSE06 gave a value for 43, and was 0.13 eV off on average (7% of the gap). That missed our marks, but beat predicting no change between like cases. Against 24 measured levels of transition metals placed likewise, HSE06 was 0.18 eV off on average (13% of the gap). That passed our check. Against 9 measured levels in insulators, which are less surely assigned, HSE06 gave a value for 7, and was 0.54 eV off on average (8% of the insulator's calculated gap), mostly too low. That missed our marks, but beat predicting no change between like cases. Against 36 measured valence offsets at insulators, HSE06 was 0.73 eV off on average (36% of their size), mostly too low. That missed our marks, but beat predicting no change between like cases. HSE06's isotropic hyperfine couplings were a median of 22% from 9 measured ones. That missed our marks, but beat predicting no change between like cases. This stack's HSE06 barrier for holes from In₀.₅Ga₀.₅As into amorphous Al₂O₃, as a mean over its interfaces, is 1.04 eV (39%) over one laboratory's measurement. This stack's HSE06 barrier for electrons from the valence edge of In₀.₅Ga₀.₅As into amorphous Al₂O₃, as a mean over its interfaces, is 1.63 eV (48%) under the median of 2 laboratories' measurements. A 4×4 k-mesh moved r²SCAN's formation energies of seven defects by up to 0.03 eV (about 1%) in a stack on Si that is 12 Å wide, and a Si vacancy's by 0.18 eV (about 5%) in one of 11 Å. The search for forms had one round unless the method says two, and it can miss a lower one, above all in a glass. After one round, a harder search put some charge over 0.1 eV lower in r²SCAN in 18 of 70 random defects, by 0.55 eV on average (19% of those formation energies) and up to 1.3. After two, a third round did so in 8 of 50 others, by 0.47 eV on average (23% of those formation energies) and up to 1.0. A state with fewer than two unpaired electrons had our DFT code's light search for lower electronic states, and its standard one lowered none of 180 such states. In 139 defects, VASP's r²SCAN levels on the same structures differed by 0.02 eV on average (0.8% of the first layer's HSE06 gap).", "notes": ["In HSE06's charge 0 the stack has rebonded well beyond the defect, and an atom over 5 Å away has moved by over 1 Å. Its energy and levels include that rearrangement.", "The defect may have further levels in its own layer's wider gap, since a charge whose orbital lies in the bands of In₀.₅Ga₀.₅As can't be kept on it here.", "In charge −2 it lies 2.3 Å into the amorphous Al₂O₃ from interface 1, the upper (110) face of In₀.₅Ga₀.₅As under Al₂O₃."], "conventions": "Edges, levels and orbitals count from each functional's own valence edge of In₀.₅Ga₀.₅As, where that layer comes nearest to the defect. A formation energy has the Fermi level there, and exchanges atoms with O₂ molecules. Atoms keep their numbers in the clean stack. The near atoms' places count from the defect's centre, with z across the layers. Each is at its periodic image nearest that, so a bond may cross the cell's edge. An IAO charge is an atom's charge in our DFT code's intrinsic atomic orbitals. A distortion includes any shift of whole layers against each other, which so small a cell can exaggerate.", "band_edges_eV": {"HSE06": {"In₀.₅Ga₀.₅As": {"valence": 0.0, "conduction": 0.52}, "amorphous Al₂O₃": {"valence": -4.1, "conduction": 1.34}}, "HISS": {"In₀.₅Ga₀.₅As": {"valence": 0.0, "conduction": 0.84}, "amorphous Al₂O₃": {"valence": -4.69, "conduction": 1.82}}, "TASK": {"In₀.₅Ga₀.₅As": {"valence": 0.0, "conduction": 0.83}, "amorphous Al₂O₃": {"valence": -3.77, "conduction": 2.35}}, "r²SCAN": {"In₀.₅Ga₀.₅As": {"valence": 0.0, "conduction": 0.19}, "amorphous Al₂O₃": {"valence": -3.48, "conduction": 0.9}}, "G₀W₀ from HSE06, in the bulk crystal, on HSE06's scale, with no like correction to the defect's levels": {"known_error": "G₀W₀'s edges aren't shown to be better than the hybrids'. It has no vertex terms or vibrations, its gap of Si is 1.41 eV, or 26% over the 1.12 measured at room temperature, and a start from r²SCAN made seven crystals' gaps 6 to 15% narrower.", "In₀.₅Ga₀.₅As": {"valence": -0.53, "conduction": 0.14}}}, "lowest held charges as the Fermi level rises through the gap of In₀.₅Ga₀.₅As": {"HSE06": ["0", "−2"], "HISS": ["0", "−2"], "TASK": ["−2"], "r²SCAN": ["−2"]}, "charge_transition_levels": [{"charges": "0/−2", "eV": {"HSE06": 0.02, "HISS": 0.19, "TASK": -0.22, "r²SCAN": -0.25}, "against In₀.₅Ga₀.₅As": {"in the gap": ["HSE06", "HISS"], "under the valence edge": ["TASK", "r²SCAN"]}, "in_HSE06": {"both_charges_can_be_the_lowest": true, "mass_weighted_distortion_angstrom_root_u": 20.2, "note": "The two charges differ in their bonds, so the distortion and any relaxation energy include that rebonding, which may have a barrier.", "from the edges of In₀.₅Ga₀.₅As, eV": {"over_valence": 0.02, "under_conduction": 0.5}, "from the edges of amorphous Al₂O₃, eV": {"over_valence": 4.12, "under_conduction": 1.32}, "eV in a cell of twice the area": 0.05}}], "charge_states": [{"charge": "0", "formation_energy_eV": {"HSE06": -2.78, "HISS": -3.18, "r²SCAN": -2.87}, "in_HSE06": {"net_spin_moment_mu_B": 0, "atoms": [{"atom": "O263", "bonds_angstrom": {"Al234": 1.711, "As97": 1.754}, "bond_angles_degrees": [148.7], "iao_charge": -0.86}, {"atom": "As97", "bonds_angstrom": {"O263": 1.754, "Ga101": 2.527, "Ga98": 2.591, "In85": 2.629}, "bond_angles_degrees": [99.0, 101.8, 102.3, 102.5, 120.0, 127.4], "iao_charge": 0.4, "iao_charge_in_the_clean_stack": -0.24}, {"atom": "Al234", "bonds_angstrom": {"O263": 1.711, "O115": 1.768, "O113": 1.772, "O176": 1.833}, "bond_angles_degrees": [85.9, 103.7, 105.2, 114.4, 117.2, 126.2], "iao_charge": 1.32, "iao_charge_in_the_clean_stack": 1.15}, {"atom": "O137", "bonds_angstrom": {"Al136": 1.748, "Al216": 1.797, "Al135": 1.958}, "bond_angles_degrees": [87.3, 109.8, 126.2], "iao_charge": -0.9, "iao_charge_in_the_clean_stack": -0.87}, {"atom": "Al249", "bonds_angstrom": {"O248": 1.732, "O192": 1.749, "O241": 1.769, "O200": 1.814}, "bond_angles_degrees": [90.2, 92.3, 100.2, 109.9, 111.8, 148.7], "iao_charge": 1.37, "iao_charge_in_the_clean_stack": 1.35}, {"atom": "O150", "bonds_angstrom": {"Al143": 1.776, "Al127": 1.871, "Al123": 2.003}, "bond_angles_degrees": [90.6, 120.0, 141.5], "iao_charge": -0.9, "iao_charge_in_the_clean_stack": -0.89}, {"atom": "Al167", "bonds_angstrom": {"O151": 1.734, "O130": 1.754, "O159": 1.763, "O214": 1.805}, "bond_angles_degrees": [90.5, 92.7, 106.6, 109.0, 115.2, 143.6], "iao_charge": 1.37, "iao_charge_in_the_clean_stack": 1.34}, {"atom": "Al168", "bonds_angstrom": {"O199": 1.703, "O262": 1.707, "O227": 1.735, "O187": 1.79}, "bond_angles_degrees": [90.4, 105.0, 110.1, 112.6, 116.0, 122.5], "iao_charge": 1.37, "iao_charge_in_the_clean_stack": 1.34}], "new_bonds_angstrom": {"As97–O263": 1.75, "Al123–O150": 2.0, "Al135–O137": 1.96, "Al225–O237": 1.89, "Al234–O263": 1.71}, "broken_bonds_angstrom": {"As97–Al234": 3.34, "O137–Al249": 2.77, "O150–Al167": 2.62, "Al168–O217": 3.26, "Al205–O237": 2.74, "Al234–O245": 2.72, "Al240–O246": 3.61}, "largest_move_of_a_host_atom_angstrom": {"within 5 Å": 0.45, "beyond": 1.37}, "included_correction_for_periodic_images_eV": -0.01, "near_atoms_angstrom": {"O263": [0.0, 0.0, 0.0], "Al234": [-1.46, -0.35, 0.82], "As97": [1.14, -0.41, -1.27], "O245": [0.11, 1.13, 2.48], "O113": [-1.91, -1.96, 0.22], "O215": [2.14, -0.46, 1.95], "O115": [-2.75, 0.85, 0.73], "O176": [-1.61, -1.08, 2.5], "Ga101": [2.25, 1.85, -1.55], "In85": [-0.43, -0.53, -3.38], "Al222": [1.08, -0.01, 3.31], "Al147": [-1.39, -2.91, 1.74], "Al242": [3.39, 0.59, 1.29], "O111": [3.17, 1.89, 0.16], "Ga98": [2.28, -2.73, -1.29], "O180": [0.45, -3.3, 2.02], "Ga107": [-3.52, 1.44, -1.15], "O199": [-4.28, -4.37, 2.97], "O187": [-2.21, 5.99, 2.65], "O159": [-1.13, -3.07, 6.12], "O262": [-4.42, 5.39, 1.69], "O192": [5.05, -3.68, 3.62], "Al136": [1.34, 4.97, 5.58], "Al135": [1.85, -4.27, 6.15], "O214": [-3.42, -4.12, 5.57], "O200": [3.56, -3.92, 5.64], "Al168": [-3.92, -6.03, 2.95], "Al167": [-2.67, -3.23, 6.95], "Al249": [4.51, -5.04, 4.57], "O130": [-3.55, -1.73, 7.2], "O241": [4.59, 5.9, 3.66], "O227": [-4.5, 5.83, 4.48], "O137": [2.39, -6.15, 5.97], "Al123": [-4.46, -5.55, 6.07], "O151": [-2.32, -3.32, 8.65], "Al127": [5.28, -4.06, 7.03], "O248": [5.66, -5.38, 5.82], "O150": [-4.87, -4.46, 7.7], "Al216": [2.72, -6.13, 7.74], "Al143": [-4.57, -4.41, 9.45]}}, "change of HSE06's formation energy in a cell of twice the area, eV": -0.06, "higher_forms_without_the_electronic_search": {"r²SCAN": [{"eV_higher": 0.41, "net_spin_moment_mu_B": 0, "new_bonds_angstrom": {"As97–O263": 1.88, "Ga98–O263": 1.92, "Al135–O137": 1.96, "Al225–O237": 1.94, "Al240–O263": 2.0}, "broken_bonds_angstrom": {"As97–Ga98": 3.43, "Al127–O196": 2.72, "Al127–O200": 2.53, "O137–Al249": 2.61, "Al205–O237": 2.54, "Al240–O246": 3.72}}, {"eV_higher": 1.53, "net_spin_moment_mu_B": 0, "new_bonds_angstrom": {"As97–O263": 1.88, "Ga98–O263": 1.91, "Al225–O237": 1.97, "Al240–O263": 1.9}, "broken_bonds_angstrom": {"As97–Al234": 4.48, "Ga104–O113": 3.45, "Al205–O237": 2.6, "Al240–O246": 3.63}}, {"eV_higher": 3.65, "net_spin_moment_mu_B": 0, "new_bonds_angstrom": {"O113–O263": 1.56, "Al147–O263": 1.82, "O176–Al243": 1.87, "Al234–O263": 1.82}, "broken_bonds_angstrom": {"As97–Al234": 3.06, "Ga104–O113": 3.36, "Al147–O176": 3.26}}]}}, {"charge": "−2", "formation_energy_eV": {"HSE06": -2.73, "HISS": -2.81, "r²SCAN": -3.36}, "in_HSE06": {"net_spin_moment_mu_B": 0, "atoms": [{"atom": "O263", "bonds_angstrom": {"Al234": 1.793, "Al147": 1.816, "Al222": 1.856}, "bond_angles_degrees": [95.8, 107.1, 155.7], "iao_charge": -0.93}, {"atom": "As97", "bonds_angstrom": {"Ga101": 2.513, "Ga98": 2.528, "In85": 2.59}, "bond_angles_degrees": [92.6, 97.7, 117.9], "iao_charge": -0.27, "iao_charge_in_the_clean_stack": -0.24}, {"atom": "Al234", "bonds_angstrom": {"O263": 1.793, "O115": 1.81, "O113": 1.819, "O176": 1.847, "O245": 2.254}, "iao_charge": 1.25, "iao_charge_in_the_clean_stack": 1.15}, {"atom": "Al147", "bonds_angstrom": {"O193": 1.761, "O263": 1.816, "O113": 1.875, "O180": 1.903, "O138": 1.991}, "iao_charge": 1.32, "iao_charge_in_the_clean_stack": 1.31}, {"atom": "O176", "bonds_angstrom": {"Al160": 1.727, "Al243": 1.829, "Al234": 1.847}, "bond_angles_degrees": [95.3, 97.2, 138.1], "iao_charge": -0.93, "iao_charge_in_the_clean_stack": -0.89}], "new_bonds_angstrom": {"Al147–O263": 1.82, "O176–Al243": 1.83, "Al222–O263": 1.86, "Al234–O263": 1.79}, "broken_bonds_angstrom": {"As97–Al234": 3.14, "Al147–O176": 3.14}, "largest_move_of_a_host_atom_angstrom": {"within 5 Å": 1.34, "beyond": 0.23}, "included_correction_for_periodic_images_eV": 0.31, "near_atoms_angstrom": {"As97": [1.0, -0.48, -0.94], "Al234": [-1.36, -0.33, 1.13], "O263": [-0.22, -1.36, 2.06], "O245": [-0.02, 1.11, 2.24], "O115": [-2.39, 1.01, 0.47], "O113": [-1.92, -1.88, 0.36], "O215": [2.27, -0.55, 2.02], "Ga101": [2.11, 1.69, -1.55], "Al222": [0.85, -0.23, 3.06], "In85": [-0.29, -0.59, -3.18], "Al147": [-1.01, -2.94, 1.62], "Al242": [3.28, 0.6, 1.2], "O111": [3.05, 1.94, 0.1], "O176": [-2.6, -0.38, 2.5], "Ga98": [2.33, -2.61, -1.22], "Ga107": [-3.28, 1.4, -1.18], "Al243": [-3.38, 1.22, 2.07], "O180": [0.63, -3.72, 2.16], "O193": [-1.66, -4.27, 0.68], "Al160": [-2.64, -0.18, 4.21], "O138": [-1.76, -3.33, 3.43]}}, "change of HSE06's formation energy in a cell of twice the area, eV": 0.0, "higher_forms_without_the_electronic_search": {"r²SCAN": [{"eV_higher": 0.69, "net_spin_moment_mu_B": 0, "new_bonds_angstrom": {"As97–Al222": 2.46, "Al147–O263": 1.82, "O176–Al243": 1.85, "Al222–O263": 1.74, "Al234–O263": 1.77}, "broken_bonds_angstrom": {"As97–Al234": 4.23, "Al147–O176": 3.26, "O165–Al197": 2.62, "O190–Al222": 3.79, "Al222–O259": 4.05, "Al234–O245": 3.34}}]}}], "to_add_to_HSE06's_formation_energies_eV": {"with O from amorphous Al₂O₃ that is in equilibrium with the element Al": 5.0}, "charges_tried_and_not_held": {"HSE06": {"+1": "the charge or a change of bonds went elsewhere in the stack", "−1": "the charge or a change of bonds went elsewhere in the stack"}, "r²SCAN": {"+1": "the charge or a change of bonds went elsewhere in the stack", "−1": "the charge or a change of bonds went elsewhere in the stack"}}, "agreement_of_the_functionals": {"formation_energies_of_one_sign": "2 of 2"}, "run_times": ["r²SCAN relaxation in our DFT code (262 atoms): 150 s on 16 vCPUs (AMD EPYC).", "search of the defect's forms with the learned potential PET-MAD, 2 runs (263 atoms): 481 to 509 s each on 16 vCPUs (AMD EPYC).", "r²SCAN single point with a search for lower states in our DFT code (262 atoms): 126 s on 32 vCPUs (AMD EPYC).", "r²SCAN rough single points on the proposed forms in our DFT code, 4 runs (263 atoms): 119 to 283 s each on 16 vCPUs (AMD EPYC 9755, Intel Xeon 6975P-C).", "r²SCAN relaxation in our DFT code, 16 runs (262 to 263 atoms): 16 to 34 s each on one H100.", "relaxations with a learned potential, and not DFT, 4 runs (263 atoms): 8 to 16 s each on one shared H100.", "r²SCAN single point with a search for lower states in our DFT code, 3 runs (263 atoms): 15 to 21 s each on one H100.", "HSE06 relaxation in our DFT code, 2 runs (262 to 524 atoms): 30 to 64 s each on one H200.", "HSE06 single point with a search for lower states in our DFT code (262 atoms): 59 s on one H200.", "HSE06 relaxation in our DFT code, 6 runs (263 to 525 atoms): 25 to 84 s each on one H100.", "HSE06 single point with a search for lower states in our DFT code, 2 runs (263 atoms): 55 to 58 s each on one H100.", "HISS single point with a search for lower states in our DFT code, 3 runs (262 to 263 atoms): 72 to 90 s each on one H100.", "TASK single point with a search for lower states in our DFT code, 2 runs (263 atoms): 20 to 22 s each on one H100.", "TASK single point with a search for lower states in our DFT code (262 atoms): 118 s on 32 vCPUs (AMD EPYC)."]}